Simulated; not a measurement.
{"material": "amorphous Zn₅₆Hf₂₄Zr₁₁In₉ oxide", "nominal_atomic_percent": {"Hf": 10.02, "In": 3.76, "O": 58.25, "Zn": 23.38, "Zr": 4.59}, "how_its_cells_were_made": "The learned potential PET-MAD-S 1.6 cooled 6 melts of about 101 atoms (starting temperature 3900 to 4500 K) at 86 to 98 K/ps, with its pressure corrected to DFT's, to 45% of their starting temperature, and then to 300 K in a few ps. VASP, in r²SCAN+rVV10 without spin, then relaxed each glass's atoms and volume at 0 K. Springs kept the hot anions from pairing. So fast a quench leaves more disorder than a real glass has, and the composition may really crystallise or unmix.", "cell": "Number 2 of 6. One cell's values scatter about the glass's.", "atoms_in_the_cell": {"Hf": 10, "In": 4, "O": 57, "Zn": 23, "Zr": 4}, "structure": {"method": "A learned potential's quench, last relaxed in r²SCAN+rVV10 by our DFT code.", "cubic_cell_side_angstrom": 10.71, "positions_angstrom": {"Hf": [[4.21, 10.12, 1.39], [0.27, 2.79, 3.69], [1.52, 8.2, 7.17], [1.86, 2.41, 0.5], [5.2, 1.98, 9.66], [0.6, 5.43, 8.8], [6.7, 7.94, 1.23], [4.16, 10.22, 7.19], [10.24, 4.87, 1.25], [2.53, 5.5, 1.57]], "In": [[5.72, 3.7, 6.58], [3.7, 7.85, 9.63], [5.14, 5.56, 4.01], [9.35, 10.2, 2.76]], "O": [[0.89, 1.3, 9.78], [2.6, 9.51, 8.45], [7.74, 8.0, 5.16], [2.57, 0.8, 1.44], [0.83, 4.77, 2.94], [9.69, 6.56, 5.19], [8.65, 3.76, 0.33], [3.83, 1.53, 7.13], [2.16, 6.8, 8.61], [9.11, 1.34, 6.26], [7.71, 6.6, 7.6], [3.08, 9.42, 3.14], [10.68, 9.22, 6.35], [6.55, 2.85, 8.32], [0.12, 2.76, 1.6], [3.35, 6.43, 3.11], [6.43, 6.89, 2.93], [5.3, 8.91, 0.05], [3.3, 2.46, 9.71], [7.06, 4.87, 5.39], [5.06, 8.37, 8.09], [7.77, 10.37, 4.03], [8.83, 0.32, 0.93], [7.94, 9.6, 7.6], [0.25, 9.35, 1.78], [4.88, 5.31, 7.86], [10.51, 7.0, 7.72], [2.85, 9.26, 5.96], [2.75, 9.02, 0.4], [5.75, 3.6, 0.04], [5.04, 7.32, 5.25], [9.78, 6.16, 10.32], [5.76, 9.41, 2.46], [5.68, 0.25, 8.66], [6.02, 4.0, 2.83], [9.59, 4.29, 8.01], [4.03, 4.2, 5.43], [0.84, 6.78, 1.29], [1.16, 4.47, 10.62], [8.82, 2.49, 3.29], [5.18, 1.11, 0.81], [8.6, 8.2, 2.08], [8.01, 8.38, 10.3], [10.61, 9.3, 9.65], [6.6, 6.2, 0.06], [2.01, 6.67, 5.8], [3.14, 3.62, 1.61], [5.62, 10.14, 5.87], [2.16, 2.18, 3.94], [8.71, 5.28, 2.5], [10.38, 3.92, 5.22], [8.53, 1.41, 8.96], [0.08, 0.62, 3.87], [1.16, 1.7, 6.58], [3.76, 6.14, 0.15], [1.7, 4.18, 7.73], [6.54, 1.96, 5.83]], "Zn": [[0.64, 5.67, 4.78], [4.91, 2.86, 1.76], [7.79, 4.03, 3.82], [8.33, 3.32, 9.18], [7.05, 4.69, 1.23], [10.35, 2.86, 6.88], [9.75, 0.34, 9.89], [2.09, 2.17, 8.19], [2.96, 2.41, 5.62], [1.62, 10.2, 10.02], [6.62, 9.2, 9.1], [7.89, 1.45, 4.61], [1.95, 0.3, 3.3], [5.81, 6.91, 7.02], [5.08, 5.16, 9.8], [8.02, 6.49, 9.46], [0.05, 0.31, 5.86], [3.22, 7.88, 4.59], [8.78, 5.21, 6.37], [8.46, 6.86, 3.66], [3.08, 5.3, 6.88], [1.84, 8.35, 2.05], [8.81, 2.12, 1.31]], "Zr": [[7.43, 0.88, 7.36], [9.97, 8.17, 0.41], [6.24, 8.99, 4.42], [9.0, 8.08, 6.72]]}}, "density": {"method": "The volume that VASP's r²SCAN+rVV10 gave after the learned potential's quench.", "known_error": "It was 4% from the measured density (root mean square) in 45 oxide glasses and dense films.", "g_per_cm3": 6.79}, "thermal_conductivity": {"method": "Calculated by the harmonic theory of Allen and Feldman, in r²SCAN+rVV10 without spin, by our plane-wave PAW DFT code. That relaxed the cell's atoms again at its volume, to 0.003 eV/Å, and found its force constants by perturbation theory, at 500 eV and Γ. They were interpolated to 4×4×4 wavevectors, with the long-ranged forces of the Born charges. A mode's diffusivity sums its couplings to the others by the heat flux, and we gave that sum's delta function a Gaussian's standard deviation of 1 meV, which is four spacings of the lower half of the modes. The modes have Bose–Einstein statistics, and the structure is frozen at every temperature. Anharmonicity, the long free paths of sound waves, any electrons' heat and a film's interfaces are left out.", "known_error": "It usually reads low, and it failed its check on films. For about 55 bulk oxide glasses at room temperature, it gave a median 0.8 of the measured value, and 0.65 to 1.1 for eight in ten. About a quarter of those were measured as diffusivities, which we multiplied by our own heat capacities. For 19 oxide and nitride films the median was 0.8 too, but that range was 0.5 to 1.6, and it predicted the changes between one laboratory's films no better than assuming none. In–Zn and In–Ga–Zn oxides read 0.45 to 0.75, and no oxide of Hf or Zr could be checked. Other temperatures are nearly unchecked, and the cold values can be much lower still, as Si₃N₄'s was at 100 K.", "at_300_k_w_per_m_k": 0.801, "along_x_y_and_z_at_300_k_w_per_m_k": [0.789, 0.8, 0.814], "by_temperature_w_per_m_k": {"100 K": 0.432, "150 K": 0.575, "200 K": 0.678, "250 K": 0.75, "300 K": 0.801, "400 K": 0.862, "500 K": 0.896, "600 K": 0.916}}, "dielectric_response": {"method": "Perturbation theory in r²SCAN+rVV10 by our DFT code, on a shifted 2×2×2 mesh, with the ions' part from the harmonic modes at Γ. One soft mode can dominate that part in a cell.", "known_error": "These weren't themselves checked against measurements. In 356 oxide cells both constants were a median 2% above those of a method in VASP, whose static constant erred by about 25% against measured oxides. That one was 1.6 to 1.8 times too high for five of nine films with much La or Zr, and only 0.4 to 0.6 of the four highest measured constants, those of Nb₂O₅, SrTa₂O₆, LaLuO₃ and a bismuth borate.", "electronic_dielectric_constant": 4.15, "static_dielectric_constant": 15.1, "mean_born_charges_e": {"Hf": 4.76, "In": 3.26, "O": -2.28, "Zn": 2.14, "Zr": 5.02}}, "run_times": ["r²SCAN+rVV10 relaxation, perturbation theory with a field and Allen–Feldman sums in our DFT code (98 atoms): 643 s on 16 vCPUs (AMD EPYC)."]}